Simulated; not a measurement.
{"formula": "LaNiAuGa2", "space_group": "P4/nmm", "property": "optical response and colour of a metal", "method": {"name": "r²SCAN", "program": "dft", "known_error": "In our tests on 21 metals, its reflectance near 633 nm missed the measured one by 4 percentage points in the median, but by 19 to 28 in copper, TiN and AuAl₂, and in an earlier test by 38 in VN."}, "notes": ["The spectrum is that of independent particles, without local fields or spin–orbit coupling. The free electrons' damping isn't calculated, but taken as 0.1 eV. The transitions between bands are smeared by 0.1 eV, and their lifetimes, which would smooth peaks and dips, are left out.", "A reflectance is a flat surface's at normal incidence, and the colour is that of its mirror reflection in daylight. They and ε are means over polarisations. The film is free-standing and has that mean ε, and the sunlight is AM1.5G. The sphere is far smaller than the wavelength, and a value for a range is a mean over photon energy.", "r²SCAN puts the filled d bands of Au too high, so any transitions from them begin too low, in a true metal by some tenths of an eV. r²SCAN misplaces the f levels of La, so the transitions from or to them are unreliable.", "The lowest plasmon is taken as the first energy at which ε₁ rises through zero with an ε₂ under 2, or under 5 if that zero is sharp. The strongest peak of energy loss can lie far higher. Over 8 eV ε₁ often grazes zero, so the plasmon can be many eV wide, and another zero could have counted. Its energy hasn't been tested against measurement."], "structure": {"origin_choice": 2, "cell": {"a": 4.326, "c": 10.142}, "sites": [["La", "2c", 0.25, 0.25, 0.2628], ["Ni", "2c", 0.25, 0.25, 0.6159], ["Au", "2a", 0.75, 0.25, 0], ["Ga", "2b", 0.75, 0.25, 0.5], ["Ga", "2c", 0.25, 0.25, 0.8478]], "relaxed_in": "r²SCAN", "starting_structure": "a calculated one from the Open Quantum Materials Database"}, "values": {"unscreened_plasma_energy_of_free_electrons_eV": 4.36, "least_unscreened_plasma_energy_over_polarisations_eV": 2.9, "polarisation_of_plasmon_and_onset": "across c", "lowest_plasmon_eV": 12.49, "interband_onset_eV": null, "reflectance_percent": {"450 nm": 47, "550 nm": 57, "633 nm": 61, "650 nm": 61}, "permittivity_at_633_nm": {"ε1": -7.2, "ε2": 17}, "interband_ε2": {"0.5 eV": 93, "0.75 eV": 48, "1 eV": 34, "1.25 eV": 24, "1.5 eV": 19, "2 eV": 16, "3 eV": 9.3, "5 eV": 8.6}, "plasmonic_quality_−ε1/ε2_at_633_nm": 0.43, "colour_CIELAB": {"L*": 80, "a*": 1, "b*": 9, "C*": 9}, "sunlight_absorbed_by_an_opaque_piece_percent": 37, "daylight_through_a_10_nm_film_percent": 32, "width_of_hyperbolic_range_eV": 0.0, "absorption_of_a_small_sphere_in_water_um2_per_um3": {"400 to 700 nm": 23, "700 to 1350 nm": 5.5}, "mean_interband_ε2_from_800_to_2500_nm": 38}, "ground_state": {"method": "r²SCAN", "program": "dft", "energy_above_hull_meV_per_atom": 43, "magnetic_order": "none"}, "notes_on_the_results": {"notes": ["The free electrons' plasma energy is 4.36 eV (4.9 across c and 2.9 along c). The plasmon is given for light polarised across c, where the crystal conducts best. That polarisation's ε₁ first rises through zero at 3.52 eV, but with an ε₂ of 6.9 that is too damped to count as a plasmon. The lowest zero that is sharp, or has little loss, is the plasmon at 12.49 eV.", "Up to 8 eV, the mean ε₂ of the transitions between bands has a local peak of 9.6 at 4.2 eV. For light polarised across c, the ε₂ of the transitions between bands is already over 1 at 0.3 eV, the lowest energy that is looked at, so no onset is given. A clear window, in which it stays under 1 just above the plasmon, is looked for only where the plasmon lies under 5 eV.", "Between 0.5 and 5 eV, a small sphere of it in water absorbs with its most prominent peak at 3.51 eV, where its cross-section for each volume is 43 μm² per μm³ and ε is −0.14 + 6.9i. By 5 eV that cross-section has risen further, to 56. The sphere's plasmon needs ε₁ near −3.5 and a small ε₂.", "From 4.34 eV to 5.16 eV, ε₁ is negative for one polarisation and positive for another, and that is the widest of several such stretches. But to count as hyperbolic it has to be larger in size than ε₂ in both, and no such range is 0.05 eV wide. Within that stretch it comes nearest at 4.92 eV, where ε is −1.8 + 8.6i across c and 1.8 + 8.4i along c."]}, "run_times": {"this_property": ["r²SCAN single point with independent-particle optics (10 atoms, 294 k-points, 147-point k-mesh for the optics, 168 bands, k·p interpolation between the k-points): 95 s on 4 vCPUs (AMD EPYC)."]}}